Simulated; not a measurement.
{"formula": "VNi5Al4", "space_group": "P4/mmm", "property": "orbital make-up of the electronic states", "method": {"name": "r²SCAN, with Löwdin's projections of the states", "program": "our DFT code", "known_error": "In our tests on 61 crystals, our DFT code and VASP agreed within 0.05 eV on a centre and 1 point on a share nine times in ten, but another choice of orbitals often changes a share by 10 to 60% of itself, and typically moves a centre by 0.1 eV, or by 0.3 for an early metal's d and 0.7 for a metal's p."}, "notes": ["Our DFT code projects the states on free atoms' orbitals, made orthogonal by Löwdin's method, and our own script averages over energy, so counts and shares are approximate.", "A shell's centre is the mean energy of the middle 80% of its filled states, over all its element's atoms, and its marks are the means around their 10% and 90% points. Its count includes its share of the bonds, so a formally empty shell has one too.", "Energies are from the Fermi level, and states are counted down to −12 eV, or −17 for V 3d and Al 3p. A shell may have gaps between its marks, so its centre is a mean and needn't be a level. Weight in a distant band can pull a mark far out, and the centre too.", "Densities of states are of both spins, and are converged to about 5%, except beside narrow peaks and in dips. Those at the Fermi level are averaged over about 0.1 eV, so beside a steep edge they take in its tail.", "The rest of the states lies in shells that aren't named, such as most elements' outer s, or in no orbital, as between the atoms. Most metals' empty p shells aren't projected on, so their neighbours' counts and shares take in part of that weight.", "The remaining notes are on the crystal's structure and ground state.", "r²SCAN can give a metal moments that are too large, or that the real one lacks, and can choose the wrong order."], "caution": "The crystal's structure or ground state is in some doubt; see the notes after the results.", "structure": {"cell": {"a": 2.833, "c": 14.754}, "sites": [["V", "1a", 0, 0, 0], ["Ni", "1d", 0.5, 0.5, 0.5], ["Ni", "2h", 0.5, 0.5, 0.106], ["Ni", "2h", 0.5, 0.5, 0.3043], ["Al", "2g", 0, 0, 0.2044], ["Al", "2g", 0, 0, 0.4019]], "relaxed_in": "r²SCAN", "starting_structure": "a calculated one from the Alexandria database"}, "values": {"filled_shells": {"V 3d": {"electrons_per_atom": 3.9, "centre_eV": -2.12, "lower_mark_eV": -4.3, "upper_mark_eV": -0.4}, "Ni 3d": {"electrons_per_atom": 8.9, "centre_eV": -2.5, "lower_mark_eV": -4.1, "upper_mark_eV": -1.2}, "Al 3p": {"electrons_per_atom": 2.4, "centre_eV": -4.56, "lower_mark_eV": -8.4, "upper_mark_eV": -1.3}}, "states_at_the_fermi_level_per_eV_per_atom": 0.53, "mean_states_per_eV_per_atom_in_ranges_from_the_fermi_level": {"−1.5 to 0 eV": 0.58, "−0.3 to 0 eV": 0.52, "0 to 0.3 eV": 0.52, "0 to 1.5 eV": 0.47}, "shares_at_the_fermi_level_percent": {"Ni 3d": 50, "V 3d": 22, "Al 3p": 18, "the rest": 11}, "states_at_the_fermi_level_per_eV_per_atom_of_its_element": {"V 3d": 1.14, "Ni 3d": 0.53, "Al 3p": 0.23}}, "ground_state": {"method": "r²SCAN", "program": "our DFT code", "energy_above_hull_meV_per_atom": 22, "magnetic_order": "antiferromagnetic", "kind_of_order_is_decided_in_this_method": false}, "notes_on_the_results": {"notes": ["Within 1.5 eV of the Fermi level the density of states, per eV and atom and averaged over about 0.1 eV, is highest (0.88) at −0.55 eV. It stays above half of that from −1.38 to +0.42 eV. Within 1.5 eV of the Fermi level it is lowest (0.32) at the upper end of that range.", "The remaining notes are on the crystal's structure and ground state.", "The magnetic order is undecided, since the lowest states are too close to rank with confidence."]}, "run_times": {"this_property": ["Our DFT code, r²SCAN single point with density of states (20 atoms, 507 k-points, 1,587-point k-mesh for the density of states, spin-polarised): 1.7 min on 16 vCPUs (AMD EPYC)."]}}